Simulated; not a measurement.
{"formula": "Mg12PdCu6", "space_group": "Im-3", "property": "orbital make-up of the electronic states", "method": {"name": "r²SCAN, with Löwdin's projections of the states", "program": "our DFT code", "known_error": "In our tests on 61 crystals, our DFT code and VASP agreed within 0.05 eV on a centre and 1 point on a share nine times in ten, but another choice of orbitals often changes a share by 10 to 60% of itself, and typically moves a centre by 0.1 eV, or by 0.3 for an early metal's d and 0.7 for a metal's p."}, "notes": ["Our DFT code projects the states on free atoms' orbitals, made orthogonal by Löwdin's method, and our own script averages over energy, so counts and shares are approximate.", "A shell's centre is the mean energy of the middle 80% of its filled states, over all its element's atoms, and its marks are the means around their 10% and 90% points. Its count includes its share of the bonds, so a formally empty shell has one too.", "Energies are from the Fermi level, and states are counted down to −12 eV. A shell may have gaps between its marks, so its centre is a mean and needn't be a level. Weight in a distant band can pull a mark far out, and the centre too.", "Densities of states are of both spins, and are converged to about 5%, except beside narrow peaks and in dips. Those at the Fermi level are averaged over about 0.1 eV, so beside a steep edge they take in its tail."], "caution": "Some of these results are doubtful; see the notes after them.", "values": {"filled_shells": {"Pd 4d": {"electrons_per_atom": 9.7, "centre_eV": -3.41, "lower_mark_eV": -4.1, "upper_mark_eV": -2.6}, "Cu 3d": {"electrons_per_atom": 9.9, "centre_eV": -3.32, "lower_mark_eV": -4.0, "upper_mark_eV": -2.7}}, "states_at_the_fermi_level_per_eV_per_atom": 0.26, "mean_states_per_eV_per_atom_in_ranges_from_the_fermi_level": {"−1.5 to 0 eV": 0.34, "−0.3 to 0 eV": 0.27, "0 to 0.3 eV": 0.25, "0 to 1.5 eV": 0.31}, "shares_at_the_fermi_level_percent": {"Cu 3d": 5, "Pd 4d": 2, "the rest": 93}, "states_at_the_fermi_level_per_eV_per_atom_of_its_element": {"Pd 4d": 0.075, "Cu 3d": 0.045}}, "structure": {"cell": {"a": 8.735}, "sites": [["Mg", "24g", 0, 0.1791, 0.2793], ["Pd", "2a", 0, 0, 0], ["Cu", "12e", 0.1362, 0, 0.5]], "relaxed_in": "r²SCAN", "starting_structure": "a calculated one from the Alexandria database"}, "ground_state": {"method": "r²SCAN", "program": "our DFT code", "energy_above_hull_meV_per_atom": 91, "magnetic_order": "none"}, "notes_on_the_results": {"notes": ["Within 1.5 eV of the Fermi level the density of states, per eV and atom and averaged over about 0.1 eV, is highest (0.41) at −0.90 eV. Within 1.5 eV of the Fermi level it is lowest (0.24) at −0.05 eV.", "The rest of the states lies in shells that aren't named, such as most elements' outer s, or in no orbital, as between the atoms. At the Fermi level it is so large that the named shells are a poor description. Most metals' empty p shells aren't projected on, so their neighbours' counts and shares take in part of that weight."]}, "run_times": {"this_property": ["Our DFT code, r²SCAN single point with density of states (19 atoms, 6×6×6 k-mesh, 11×11×11 k-mesh for the density of states): 46 s on 16 vCPUs (Intel Xeon)."]}}